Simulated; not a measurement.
{"property": "migration barrier of a dopant or an impurity", "host": "La2O3", "host_structure": "hexagonal", "guest": "Si", "defect": "interstitial Si", "charge": 4, "unpaired_electrons": 0, "choice_of_charge": "A rough first look in r²SCAN tried the charges +4, +2 and 0. This one was taken as the lowest of those over part of the gap. It needn't be the stable one at a given Fermi level.", "definition": "The highest point of the lowest path that was found on which the guest can travel without end in at least one direction, counted from the defect's lowest form (a form is a relaxed local minimum), at a fixed charge and spin. As for diffusion in equilibrium, the path needn't pass through that form, though a guest that starts there has to get out of it first. The guest may take a host atom's site while that atom stays beside it (within 3.3 Å for the lowest form, unless the path has a lower one, and about 4.7 Å on the way, or 0.3 Å more in the larger cell). It leaves out the energy to form the defect, and any trapping at others.", "method": "Plane-wave PAW DFT in our DFT code, on the host's r²SCAN lattice, with the supercell fixed and all atoms free. Forms were relaxed from many starts and joined by climbing-image elastic bands, in r²SCAN at 420 eV, in 90 sites with one mean-value k-point. The search then went on from its low forms and hops in 240 sites with the Γ point. In all it took 150 relaxations and 124 bands in r²SCAN. r²SCAN's barrier is from single points on the deciding structures, at 520 eV with one mean-value k-point. HSE06's adds to each of those the change from r²SCAN to HSE06 in the 90-site cell, where both relaxed the forms and the bands. HSE06 had no search of its own. The barrier has no spin polarisation. Single points at 420 eV, with the searches' k-points, then tested the lowest form and the highest saddle against r²SCAN's triplet and, if that lay under 2.5 eV above, against a start with opposite spins. Warnings about magnetism can come from those. A charged cell has a uniform background, and no correction, which would nearly cancel in a barrier. There is no zero-point, thermal, spin–orbit or added dispersion term.", "known_errors": "Against measured barriers of interstitials, r²SCAN missed 13 in covalent semiconductors, mostly silicon, by 0.11 eV on average (at worst 0.75 too low); 5 of H, Li and He in TiO₂, SnO₂ and In₂O₃ by 0.42 eV on average (at worst 1.15 too low); and 10 loosely measured ones, most in nitrides, by 0.43 eV on average (at worst 1.15 too low). HSE06 did about as well. None was of a halogen or in HfO₂, ZrO₂ or Al₂O₃, and a measured barrier can include trapping or be along a harder direction. The search can miss a lower form or path. A second one, with other random starts and twice the effort, moved 3 of 97 barriers by over 0.1 eV. VASP, on the same structures, came within 0.02 eV of 18 r²SCAN barriers of closed-shell defects in hosts with a gap, on average, and 0.11 at worst.", "doubts": ["Some of these results are doubtful; see the notes after them."], "migration_barrier_eV": {"r2SCAN": 2.35, "HSE06": 2.38}, "r2SCAN_barrier_is_for_travel": "within the (0 0 1) plane", "directions": {"about": "These are r²SCAN's as relaxed, and those by extent count from form A. Directions and planes are in the conventional cell, and stand for their equivalents, which together may span more dimensions than one path does. All but the lowest had a lighter search, and so are upper bounds.", "r2SCAN_barriers_by_extent_of_travel_eV": {"within the (0 0 1) plane": 2.35, "in all three dimensions": 3.14}}, "path": {"about": "Structures and energies here are r²SCAN's as relaxed, before the final single points, and energies count from form A. A letter stands for all of a form's copies by symmetry, and a hop may be taken either way. Up to five of the lowest forms are listed, with those on the path. Other atoms than those named may lie well off their sites.", "forms": {"A": {"r2SCAN_energy_eV": 0.0, "is": "Si 0.9 Å from a site of O. Nearest to the guest are 4 O at 1.61 to 1.64 Å."}, "B": {"r2SCAN_energy_eV": 0.24, "is": "Si between the sites. Nearest to the guest are 4 O at 1.63 Å."}, "C": {"r2SCAN_energy_eV": 0.65, "is": "Si between the sites. Nearest to the guest are 4 O at 1.63 to 1.64 Å."}, "D": {"r2SCAN_energy_eV": 0.9, "is": "Si between the sites. Nearest to the guest are 4 O at 1.62 to 1.65 Å."}, "E": {"r2SCAN_energy_eV": 1.05, "is": "Si between the sites. Nearest to the guest are 4 O at 1.62 to 1.64 Å."}}, "hops": [{"hop": 1, "between": ["B", "A"], "largest_moves": "Si by 1.4 Å and O by 1.0 Å", "r2SCAN_energies_along_it_eV": [0.24, 0.3, 1.6, 2.35, 2.04, 0.78, 0.08, 0.0], "is_the_highest": true}], "a_sequence_of_hops_that_repeats": [1, 1], "at_the_highest_saddle": "Nearest to the guest are 3 O at 1.57 Å."}, "r2SCAN_as_relaxed_by_sites_in_the_supercell_eV": {"90": 2.48, "240": 2.35}, "structures": {"about": "The cells are the host's r²SCAN ones. The atoms are those within 4.5 Å of the guest, in Å from it, as r²SCAN relaxed them. The saddle needn't lie beside the lowest form.", "space_group": "P-3m1 (164)", "conventional_cell_ang": [[3.936, 0.0, 0.0], [-1.968, 3.408, 0.0], [0.0, 0.0, 6.124]], "supercell_ang": [[15.743, 0.0, 0.0], [-7.872, 13.634, 0.0], [0.0, 0.0, 18.372]], "lowest_form": ["Si 0.00 0.00 0.00", "O 0.00 0.00 -1.61", "O -1.33 0.77 0.58", "O 1.33 0.77 0.58", "O 0.00 -1.54 0.58", "La 0.00 0.00 2.69", "La 0.00 -2.47 -1.91", "La -2.14 1.24 -1.91", "La 2.14 1.24 -1.91", "O -2.01 -1.16 3.10", "O 2.01 -1.16 3.10", "O 0.00 2.32 3.10", "O -1.87 -3.40 -0.89", "O -3.88 0.08 -0.89", "O 1.87 -3.40 -0.89", "O 2.01 3.32 -0.89", "O 3.88 0.08 -0.89", "O -2.01 3.32 -0.89", "O 2.15 -1.24 -3.15", "O -2.15 -1.24 -3.15", "O 0.00 2.48 -3.15", "La -1.97 -3.37 1.52", "La 1.97 -3.37 1.52", "La -3.91 -0.02 1.52", "La 3.91 -0.02 1.52", "La 1.94 3.39 1.52", "La -1.93 3.39 1.52"], "highest_saddle": ["Si 0.00 0.00 0.00", "O -0.51 -0.38 1.43", "O -0.69 1.11 -0.86", "O 0.87 -1.11 -0.69", "O 1.06 2.51 0.82", "La -0.89 -0.78 -2.58", "O -2.35 -1.61 -0.92", "La -0.83 1.99 2.13", "La 1.50 -1.92 1.93", "O 3.21 -0.72 0.86", "La 1.31 2.77 -1.66", "O 1.27 0.52 -3.21", "La -2.68 -1.78 1.55", "O 1.55 0.57 3.21", "O 3.22 1.63 -0.91", "La 3.30 -0.61 -1.61", "O -2.56 2.80 0.88", "La 3.22 1.61 1.54", "O -2.78 0.59 3.04", "La -2.67 2.79 -1.58", "O 1.34 -3.91 0.78", "O -2.75 0.54 -3.15", "O -0.64 -2.94 3.00", "O -0.63 -3.04 -3.11"]}, "notes_on_the_results": {"doubts": ["The lowest form's or the saddle's largest moves, in the smaller cell and then in HSE06, add up to over 0.8 Å, so HSE06's value is less sure."]}, "warnings_in_any_run_including_those_set_aside": {"cutoff_below_recommended": "The cutoff of 420 eV is below the recommended 500 eV.", "lost_moment": "An atom or the cell lost its initial magnetic moment.", "changed_spin": "The magnetic moment of an atom or the cell changed by 0.0 Bohr magnetons between two SCF runs.", "neb_end_point": "The last end point has a residual force of 0.658 eV/Å, so the barrier from this end point is underestimated."}, "run_times": ["a first look at one charge, with several r²SCAN relaxations side by side, in our DFT code (91 atoms): 680 s on 16 vCPUs (AMD EPYC).", "a stretch of the search, which is many r²SCAN relaxations and elastic bands, in our DFT code, 6 runs (91 to 241 atoms): 2,252 to 6,372 s each on 16 vCPUs (AMD EPYC).", "r²SCAN single point, in our DFT code, 2 runs (91 atoms): 36 to 41 s each on 16 vCPUs (AMD EPYC).", "r²SCAN single point, at the higher cutoff and on the finer mesh, in our DFT code, 2 runs (241 atoms): 133 to 156 s each on 16 vCPUs (AMD EPYC).", "relaxations in r²SCAN and then in HSE06, in our DFT code (91 atoms): 185 s on 16 vCPUs (AMD EPYC).", "elastic bands in r²SCAN and then in HSE06, with their ends' relaxations, in our DFT code (91 atoms): 718 s on 16 vCPUs (AMD EPYC).", "HSE06 single point, in our DFT code (91 atoms): 81 s on 16 vCPUs (AMD EPYC).", "r²SCAN single points that test a closed shell against spin-polarised states, in our DFT code, 3 runs (91 to 241 atoms): 96 to 427 s each on 16 vCPUs (AMD EPYC)."]}